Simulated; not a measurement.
{"material": "amorphous Si₃₇Ti₃₂Nb₃₁ oxide", "nominal_atomic_percent": {"Nb": 9.83, "O": 68.3, "Si": 11.73, "Ti": 10.14}, "how_its_cells_were_made": "The learned potential PET-MAD-S 1.6 cooled 6 melts of about 101 atoms (starting temperature 3600 to 4300 K) at 80 to 94 K/ps, with its pressure corrected to DFT's, to 45% of their starting temperature, and then to 300 K in a few ps. VASP, in r²SCAN+rVV10 without spin, then relaxed each glass's atoms and volume at 0 K. Springs kept the hot anions from pairing. So fast a quench leaves more disorder than a real glass has, and the composition may really crystallise or unmix.", "cell": "Number 5 of 6. One cell's values scatter about the glass's.", "atoms_in_the_cell": {"Nb": 10, "O": 69, "Si": 12, "Ti": 10}, "structure": {"method": "A learned potential's quench, last relaxed in r²SCAN+rVV10 by our DFT code.", "cubic_cell_side_angstrom": 11.315, "positions_angstrom": {"Nb": [[7.51, 0.8, 2.19], [3.2, 1.29, 5.6], [0.36, 0.11, 11.12], [6.2, 6.99, 5.62], [8.07, 7.44, 8.41], [7.53, 3.96, 3.83], [0.33, 8.29, 3.28], [4.94, 4.25, 6.43], [5.16, 9.35, 8.79], [5.07, 10.52, 0.83]], "O": [[8.97, 10.93, 2.67], [7.92, 8.49, 2.51], [1.19, 10.88, 9.74], [5.46, 8.87, 1.56], [2.54, 8.44, 11.21], [10.31, 4.87, 0.52], [6.84, 10.61, 3.82], [10.7, 1.8, 10.56], [3.07, 4.56, 5.67], [6.58, 5.96, 9.31], [0.37, 7.17, 4.68], [4.42, 3.84, 8.27], [8.23, 0.75, 9.59], [7.99, 3.59, 10.03], [3.28, 1.56, 7.5], [1.39, 7.77, 8.88], [2.3, 7.04, 6.51], [0.71, 9.95, 1.21], [3.74, 2.91, 1.12], [6.21, 6.85, 3.67], [7.83, 1.72, 7.11], [0.33, 9.92, 4.26], [1.52, 3.88, 0.15], [1.24, 4.79, 4.09], [5.02, 6.28, 1.08], [3.32, 6.27, 9.96], [7.76, 6.42, 0.97], [6.2, 4.79, 5.01], [0.06, 5.23, 6.87], [6.85, 4.04, 7.44], [7.58, 2.07, 3.59], [5.32, 8.11, 10.19], [9.88, 10.55, 10.99], [4.71, 10.62, 10.32], [10.4, 7.45, 2.16], [8.94, 9.18, 4.8], [5.54, 8.8, 5.36], [1.65, 1.31, 0.65], [2.03, 8.19, 2.5], [1.49, 0.44, 5.74], [5.63, 1.81, 8.97], [3.3, 10.37, 1.5], [10.32, 10.82, 6.33], [5.62, 0.76, 1.81], [6.3, 3.97, 2.32], [5.28, 4.36, 10.82], [8.86, 4.99, 3.05], [0.05, 4.54, 9.4], [0.91, 6.4, 11.06], [5.34, 10.96, 7.33], [2.63, 2.45, 4.19], [3.11, 2.28, 9.99], [4.84, 2.56, 5.69], [8.3, 8.29, 10.02], [9.41, 6.09, 8.5], [4.25, 11.29, 4.89], [9.09, 8.77, 7.46], [3.52, 8.94, 7.94], [4.89, 6.19, 6.66], [1.15, 9.36, 6.75], [9.55, 3.56, 7.81], [3.73, 4.69, 3.07], [6.94, 10.22, 9.05], [7.6, 10.67, 6.43], [6.31, 8.13, 7.76], [7.81, 6.69, 6.33], [8.54, 3.67, 5.43], [7.19, 10.6, 0.58], [8.36, 1.86, 0.95]], "Si": [[2.16, 9.25, 1.23], [0.5, 10.48, 5.79], [8.22, 3.26, 6.94], [2.49, 2.58, 0.16], [8.2, 9.73, 3.46], [0.36, 4.87, 10.95], [2.04, 7.22, 10.26], [2.68, 4.07, 4.11], [4.07, 2.28, 8.73], [2.08, 8.3, 7.51], [9.0, 9.88, 6.29], [10.43, 4.88, 8.14]], "Ti": [[8.97, 2.09, 10.54], [5.04, 6.31, 10.54], [9.36, 6.01, 1.6], [6.5, 7.41, 2.01], [4.75, 4.37, 1.55], [1.26, 5.8, 5.68], [8.25, 10.18, 10.48], [6.43, 4.12, 9.4], [6.86, 0.57, 8.13], [5.86, 10.5, 5.5]]}}, "density": {"method": "The volume that VASP's r²SCAN+rVV10 gave after the learned potential's quench.", "known_error": "It was 4% from the measured density (root mean square) in 45 oxide glasses and dense films.", "g_per_cm3": 3.27}, "thermal_conductivity": {"method": "Calculated by the harmonic theory of Allen and Feldman, in r²SCAN+rVV10 without spin, by our plane-wave PAW DFT code. That relaxed the cell's atoms again at its volume, to 0.003 eV/Å, and found its force constants by perturbation theory, at 500 eV and Γ. They were interpolated to 4×4×4 wavevectors, with the long-ranged forces of the Born charges. A mode's diffusivity sums its couplings to the others by the heat flux, and we gave that sum's delta function a Gaussian's standard deviation of 1.2 meV, which is four spacings of the lower half of the modes. The modes have Bose–Einstein statistics, and the structure is frozen at every temperature. Anharmonicity, the long free paths of sound waves, any electrons' heat and a film's interfaces are left out.", "known_error": "It usually reads low, and it failed its check on films. For about 55 bulk oxide glasses at room temperature, it gave a median 0.8 of the measured value, and 0.65 to 1.1 for eight in ten. About a quarter of those were measured as diffusivities, which we multiplied by our own heat capacities. For 19 oxide and nitride films the median was 0.8 too, but that range was 0.5 to 1.6, and it predicted the changes between one laboratory's films no better than assuming none. In–Zn and In–Ga–Zn oxides read 0.45 to 0.75, and no oxide of Hf or Zr could be checked. Other temperatures are nearly unchecked, and the cold values can be much lower still, as Si₃N₄'s was at 100 K.", "at_300_k_w_per_m_k": 0.764, "along_x_y_and_z_at_300_k_w_per_m_k": [0.776, 0.766, 0.75], "by_temperature_w_per_m_k": {"100 K": 0.395, "150 K": 0.535, "200 K": 0.634, "250 K": 0.708, "300 K": 0.764, "400 K": 0.841, "500 K": 0.888, "600 K": 0.919}}, "dielectric_response": {"method": "Perturbation theory in r²SCAN+rVV10 by our DFT code, on a shifted 2×2×2 mesh, with the ions' part from the harmonic modes at Γ. One soft mode can dominate that part in a cell.", "known_error": "These weren't themselves checked against measurements. In 356 oxide cells both constants were a median 2% above those of a method in VASP, whose static constant erred by about 25% against measured oxides. That one was 1.6 to 1.8 times too high for five of nine films with much La or Zr, and only 0.4 to 0.6 of the four highest measured constants, those of Nb₂O₅, SrTa₂O₆, LaLuO₃ and a bismuth borate.", "electronic_dielectric_constant": 3.51, "static_dielectric_constant": 12.0, "mean_born_charges_e": {"Nb": 5.68, "O": -2.15, "Si": 3.82, "Ti": 4.55}}, "run_times": ["r²SCAN+rVV10 relaxation, perturbation theory with a field and Allen–Feldman sums in our DFT code (101 atoms): 541 s on 16 vCPUs (AMD EPYC)."]}